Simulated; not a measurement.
{"series": "Ru(C6H6)(chd)* + O* → Ru(C6H6)* + cyclo[CH(O)CH2CH2CHCHCH]* (chd is 1,3-cyclohexadiene, C6H8) (C6H6 is benzene, C6H6) on Ru(0001)", "what_changes": "the layer that covers the face", "about": "These values are gathered from the members' own records, and the series may have further members that aren't given here. A pair of members is compared in the methods that have both. The methods disagree on it if two put it in opposite orders, each by more than any stated margin, and it's otherwise too close to tell if one is within that margin. Signs are counted likewise. A percentage is null where the mean size is within the margin. Agreement between methods doesn't show that they're right.", "quantities": [{"quantity": "the top above the reactants, in eV", "methods_and_checks": ["Plane-wave PAW DFT. rev-vdW-DF2 made the structures and vibrations, from starts that learned potentials proposed, and r²SCAN+rVV10, optB88-vdW and RPBE are single points on those structures. optB88-vdW is close kin to rev-vdW-DF2, so their agreement shows little. RPBE has no dispersion, so it binds large fragments too weakly, to the slab and to each other. A star marks what is adsorbed. Energies are electronic, with no zero-point energy unless they say so. PET-MAD ran with D3 dispersion. A covered cell keeps its whole layer, and no barrier to getting through that is counted. Against 15 barriers of small molecules on Ru, Rh, Ir and NiAl, derived from measurements (three are those of functionals that match molecular beams, one of them RPBE), the mean absolute error was 0.41 eV (46% of the mean size) in rev-vdW-DF2, 0.50 (55%) in r²SCAN+rVV10, 0.35 (39%) in optB88-vdW and 0.16 (18%) in RPBE. On average rev-vdW-DF2 put the 7 from the gas 0.56 eV (77%) too low, the 5 splittings on the surface 0.29 eV (31%) too low and the 3 recombinations 0.28 eV (22%) too high. In rev-vdW-DF2, 29 differences between them of over 0.2 eV (0.87 on average) were 58% off, and 86% had the right sign. So rev-vdW-DF2 missed our pass mark (0.2 eV and 25%, with differences under 50% off and 85% right in sign). RPBE met it. Trends between faces are barely tested. No measured case had a halogen, a precursor or a large ligand, or was on Mo or a silicide. That check is of clean faces. Among spectators only two values were checked, water's binding among O on Ru and CO's barrier to burning among O on Rh (with 0.44 of a layer, against the measured 0.5), and the mean absolute error was 0.18 eV (20% of the mean size) in rev-vdW-DF2, 0.33 (37%) in r²SCAN+rVV10, 0.18 (21%) in optB88-vdW and 0.27 (30%) in RPBE. These are too few for a pass."], "members": [{"member": "O*, 8 in the cell, or 5.0 a nm²", "note": "On the lowest proposed path DFT couldn't converge this step's saddle, so the barrier is only an estimate, which may be too high or too low. Its own record lists doubts.", "r²SCAN+rVV10": 4.77, "optB88-vdW": 4.32, "RPBE": 4.45}, {"member": "O*, 12 in the cell, or 7.5 a nm²", "note": "On the lowest proposed path DFT couldn't converge this step's saddle, so the barrier is only an estimate, which may be too high or too low. Its own record lists doubts.", "rev-vdW-DF2": 4.61, "r²SCAN+rVV10": 4.7, "optB88-vdW": 4.37, "RPBE": 5.18}]}]}